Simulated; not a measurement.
{"material": "amorphous Zr₀.₆Hf₀.₄O₂ on 4H-SiC", "family": "amorphous insulators on GaN and silicon carbide", "design": {"channel": "4H-SiC", "host": "Zr", "guest": "Hf", "share": 0.4, "nitrogen": 0}, "what": "one periodic stack of amorphous Zr₀.₆Hf₀.₄O₂ and 4H-SiC(0001), with two interfaces", "formula": "Hf12Zr18C120H24O72Si120", "method": "Quenched from the melt with the learned potential PET-MAD, and partly relaxed in r²SCAN with the channel's inner planes held. The barriers use this stack's line-up, HSE06 edges for the channel, and dielectric-dependent PBE0 edges for the vibrating glass. The channel is two mirrored halves, whose backs are capped with hydrogen and face each other across a gap.", "check_against_measurements": {"summary": "Barriers for holes were compared with 18 photoemission values from three groups, mostly of simple oxides on GaN. A change of insulator within one group's values was 0.63 eV off, against 1.03 eV for predicting no change, but among the metal oxides alone it was hardly better than predicting no change. Barriers for electrons failed the same check (1.6 eV off, no better than no change), and oxynitrides, the interface's own dipole and the other properties are unchecked.", "properties": {"barrier for holes": {"bar": "missed, with an error in a change of 0.63 eV, where 0.5 was allowed and predicting no change gives 1.03", "least_change_taken_as_resolved": "0.65 eV"}}, "failed": {"barrier for electrons": "an error in a change of 1.63 eV, against a bar of 0.50 and 1.60 for predicting no change"}}, "known_limit": "Against 12 measured cases on GaN and SiC, ten of this method's conduction edges were within about 0.8 eV, as often high as low. MgO's was about 3 eV too low, and that of an oxide of Al and Ti 1.5 eV too high. So a change in the barrier for electrons between insulators was no better than predicting none.", "caveats": ["By our own rule, a cell is partly crystallised if its cations' strongest Bragg peak is over half a perfect crystal's. Glassy ones have 0.15 to 0.4 of it, and some lie between.", "The hybrid's gaps of these glasses can miss those of real films by about 2 eV either way. Silica's is 9.9 eV against a measured 8.9 (Afanas'ev and Stesmans, 2000), and MgO's barriers on GaN are 2.3 eV for holes and 0.1 for electrons, against a measured 1.2 and 2.8 (Supardan and colleagues, 2019)."], "quench_ps": 13.8, "partly_crystallised": false, "strongest_bragg_peak_of_the_cations": 0.372, "barriers_ev": {"electrons": 0.413, "holes": 2.082}, "r2scan_gap_at_one_k_point_ev": 2.649, "largest_force_left_ev_angstrom": 0.059, "structure_from_learned_potential": {"lattice_angstrom": [[9.228, 5.328, 0.0], [-9.228, 5.328, 0.0], [0.0, 0.0, 43.811]], "sites_fractional": [["Si", 0.0022, 0.5035, 0.626], ["Si", 0.1744, 0.8396, 0.6254], ["Si", 0.0014, 0.0012, 0.6264], ["Si", 0.1682, 0.3393, 0.6267], ["Si", 0.3381, 0.6723, 0.6255], ["Si", 0.3357, 0.1708, 0.6258], ["Si", 0.5041, 0.5003, 0.6256], ["Si", 0.6675, 0.8381, 0.6268], ["Si", 0.5033, 0.0052, 0.6242], ["Si", 0.6685, 0.3358, 0.6258], ["Si", 0.8419, 0.6712, 0.6273], ["Si", 0.8361, 0.1698, 0.6264], ["C", 0.1697, 0.669, 0.6116], ["C", 0.3366, 0.0048, 0.6106], ["C", 0.1669, 0.1706, 0.6125], ["C", 0.337, 0.5035, 0.6119], ["C", 0.5026, 0.8364, 0.6108], ["C", 0.5027, 0.3357, 0.6106], ["C", 0.6717, 0.6707, 0.6134], ["C", 0.835, 0.0027, 0.6118], ["C", 0.6715, 0.1705, 0.6113], ["C", 0.8364, 0.5031, 0.6117], ["C", 0.0052, 0.8374, 0.6116], ["C", 0.0014, 0.3365, 0.6119], ["Si", 0.167, 0.6668, 0.5682], ["Si", 0.3335, 0.0007, 0.5679], ["Si", 0.1664, 0.1673, 0.5687], ["Si", 0.3338, 0.5003, 0.5684], ["Si", 0.5004, 0.8335, 0.568], ["Si", 0.5004, 0.3337, 0.568], ["Si", 0.6677, 0.6674, 0.569], ["Si", 0.8334, 0.0005, 0.5685], ["Si", 0.6678, 0.1675, 0.5682], ["Si", 0.8338, 0.5007, 0.5685], ["Si", 0.0007, 0.834, 0.5684], ["Si", 0.9999, 0.3336, 0.5684], ["C", 0.1667, 0.5, 0.5538], ["C", 0.3333, 0.8333, 0.5538], ["C", 0.1667, 1.0, 0.5538], ["C", 0.3333, 0.3333, 0.5538], ["C", 0.5, 0.6667, 0.5538], ["C", 0.5, 0.1667, 0.5538], ["C", 0.6667, 0.5, 0.5538], ["C", 0.8333, 0.8333, 0.5538], ["C", 0.6667, 1.0, 0.5538], ["C", 0.8333, 0.3333, 0.5538], ["C", 0.0, 0.6667, 0.5538], ["C", 0.0, 0.1667, 0.5538], ["Si", 0.1667, 0.5, 0.5106], ["Si", 0.3333, 0.8333, 0.5106], ["Si", 0.1667, 1.0, 0.5106], ["Si", 0.3333, 0.3333, 0.5106], ["Si", 0.5, 0.6667, 0.5106], ["Si", 0.5, 0.1667, 0.5106], ["Si", 0.6667, 0.5, 0.5106], ["Si", 0.8333, 0.8333, 0.5106], ["Si", 0.6667, 1.0, 0.5106], ["Si", 0.8333, 0.3333, 0.5106], ["Si", 0.0, 0.6667, 0.5106], ["Si", 0.0, 0.1667, 0.5106], ["C", 0.1667, 0.6667, 0.4962], ["C", 0.3333, 0.0, 0.4962], ["C", 0.1667, 0.1667, 0.4962], ["C", 0.3333, 0.5, 0.4962], ["C", 0.5, 0.8333, 0.4962], ["C", 0.5, 0.3333, 0.4962], ["C", 0.6667, 0.6667, 0.4962], ["C", 0.8333, 0.0, 0.4962], ["C", 0.6667, 0.1667, 0.4962], ["C", 0.8333, 0.5, 0.4962], ["C", 0.0, 0.8333, 0.4962], ["C", 0.0, 0.3333, 0.4962], ["Si", 0.1667, 0.6667, 0.4531], ["Si", 0.3333, 0.0, 0.4531], ["Si", 0.1667, 0.1667, 0.4531], ["Si", 0.3333, 0.5, 0.4531], ["Si", 0.5, 0.8333, 0.4531], ["Si", 0.5, 0.3333, 0.4531], ["Si", 0.6667, 0.6667, 0.4531], ["Si", 0.8333, 0.0, 0.4531], ["Si", 0.6667, 0.1667, 0.4531], ["Si", 0.8333, 0.5, 0.4531], ["Si", 0.0, 0.8333, 0.4531], ["Si", 0.0, 0.3333, 0.4531], ["C", 1.0, 0.5, 0.4389], ["C", 0.1667, 0.8333, 0.4389], ["C", 0.0, 0.0, 0.4389], ["C", 0.1667, 0.3333, 0.4389], ["C", 0.3333, 0.6667, 0.4389], ["C", 0.3333, 0.1667, 0.4389], ["C", 0.5, 0.5, 0.4389], ["C", 0.6667, 0.8333, 0.4389], ["C", 0.5, 1.0, 0.4389], ["C", 0.6667, 0.3333, 0.4389], ["C", 0.8333, 0.6667, 0.4389], ["C", 0.8333, 0.1667, 0.4389], ["Si", 1.0, 0.5, 0.3956], ["Si", 0.1667, 0.8333, 0.3956], ["Si", 0.0, 0.0, 0.3956], ["Si", 0.1667, 0.3333, 0.3956], ["Si", 0.3333, 0.6667, 0.3956], ["Si", 0.3333, 0.1667, 0.3956], ["Si", 0.5, 0.5, 0.3956], ["Si", 0.6667, 0.8333, 0.3956], ["Si", 0.5, 1.0, 0.3956], ["Si", 0.6667, 0.3333, 0.3956], ["Si", 0.8333, 0.6667, 0.3956], ["Si", 0.8333, 0.1667, 0.3956], ["C", 0.1667, 0.6667, 0.3812], ["C", 0.3333, 0.0, 0.3812], ["C", 0.1667, 0.1667, 0.3812], ["C", 0.3333, 0.5, 0.3812], ["C", 0.5, 0.8333, 0.3812], ["C", 0.5, 0.3333, 0.3812], ["C", 0.6667, 0.6667, 0.3812], ["C", 0.8333, 0.0, 0.3812], ["C", 0.6667, 0.1667, 0.3812], ["C", 0.8333, 0.5, 0.3812], ["C", 0.0, 0.8333, 0.3812], ["C", 0.0, 0.3333, 0.3812], ["H", 0.1667, 0.6667, 0.3568], ["H", 0.3333, 0.0, 0.3568], ["H", 0.1667, 0.1667, 0.3568], ["H", 0.3333, 0.5, 0.3568], ["H", 0.5, 0.8333, 0.3568], ["H", 0.5, 0.3333, 0.3568], ["H", 0.6667, 0.6667, 0.3568], ["H", 0.8333, 0.0, 0.3568], ["H", 0.6667, 0.1667, 0.3568], ["H", 0.8333, 0.5, 0.3568], ["H", 0.0, 0.8333, 0.3568], ["H", 0.0, 0.3333, 0.3568], ["Si", 0.997, 0.4981, 0.9997], ["Si", 0.1645, 0.8334, 0.9998], ["Si", 0.9962, 0.9993, 0.0], ["Si", 0.1648, 0.3329, 0.0003], ["Si", 0.3309, 0.6652, 0.9996], ["Si", 0.3292, 0.1649, 0.0], ["Si", 0.4979, 0.4975, 0.9997], ["Si", 0.6646, 0.8321, 0.0006], ["Si", 0.4969, 0.9977, 0.0007], ["Si", 0.6618, 0.3307, 0.9996], ["Si", 0.8298, 0.6651, 0.0], ["Si", 0.8299, 0.1664, 0.0006], ["C", 0.1639, 0.6659, 0.0136], ["C", 0.33, 0.9983, 0.0144], ["C", 0.1631, 0.1655, 0.0143], ["C", 0.3323, 0.5001, 0.014], ["C", 0.497, 0.8308, 0.0143], ["C", 0.4968, 0.3308, 0.0142], ["C", 0.6647, 0.6649, 0.0144], ["C", 0.8314, 0.0002, 0.0144], ["C", 0.663, 0.1656, 0.0144], ["C", 0.8305, 0.4982, 0.0136], ["C", 0.9976, 0.8323, 0.0139], ["C", 0.998, 0.3334, 0.0144], ["Si", 0.1662, 0.6666, 0.0572], ["Si", 0.3326, 0.9997, 0.0575], ["Si", 0.1659, 0.1664, 0.0574], ["Si", 0.3334, 0.5003, 0.0573], ["Si", 0.4993, 0.8326, 0.0574], ["Si", 0.4995, 0.3328, 0.0573], ["Si", 0.6663, 0.6662, 0.0574], ["Si", 0.8333, 0.0003, 0.0575], ["Si", 0.6658, 0.1666, 0.0575], ["Si", 0.8328, 0.4997, 0.0572], ["Si", 0.9997, 0.8332, 0.0573], ["Si", 0.9997, 0.3336, 0.0575], ["C", 0.1667, 0.5, 0.0717], ["C", 0.3333, 0.8333, 0.0717], ["C", 0.1667, 1.0, 0.0717], ["C", 0.3333, 0.3333, 0.0717], ["C", 0.5, 0.6667, 0.0717], ["C", 0.5, 0.1667, 0.0717], ["C", 0.6667, 0.5, 0.0717], ["C", 0.8333, 0.8333, 0.0717], ["C", 0.6667, 1.0, 0.0717], ["C", 0.8333, 0.3333, 0.0717], ["C", 0.0, 0.6667, 0.0717], ["C", 0.0, 0.1667, 0.0717], ["Si", 0.1667, 0.5, 0.1149], ["Si", 0.3333, 0.8333, 0.1149], ["Si", 0.1667, 1.0, 0.1149], ["Si", 0.3333, 0.3333, 0.1149], ["Si", 0.5, 0.6667, 0.1149], ["Si", 0.5, 0.1667, 0.1149], ["Si", 0.6667, 0.5, 0.1149], ["Si", 0.8333, 0.8333, 0.1149], ["Si", 0.6667, 1.0, 0.1149], ["Si", 0.8333, 0.3333, 0.1149], ["Si", 0.0, 0.6667, 0.1149], ["Si", 0.0, 0.1667, 0.1149], ["C", 0.1667, 0.6667, 0.1293], ["C", 0.3333, 0.0, 0.1293], ["C", 0.1667, 0.1667, 0.1293], ["C", 0.3333, 0.5, 0.1293], ["C", 0.5, 0.8333, 0.1293], ["C", 0.5, 0.3333, 0.1293], ["C", 0.6667, 0.6667, 0.1293], ["C", 0.8333, 0.0, 0.1293], ["C", 0.6667, 0.1667, 0.1293], ["C", 0.8333, 0.5, 0.1293], ["C", 0.0, 0.8333, 0.1293], ["C", 0.0, 0.3333, 0.1293], ["Si", 0.1667, 0.6667, 0.1724], ["Si", 0.3333, 0.0, 0.1724], ["Si", 0.1667, 0.1667, 0.1724], ["Si", 0.3333, 0.5, 0.1724], ["Si", 0.5, 0.8333, 0.1724], ["Si", 0.5, 0.3333, 0.1724], ["Si", 0.6667, 0.6667, 0.1724], ["Si", 0.8333, 0.0, 0.1724], ["Si", 0.6667, 0.1667, 0.1724], ["Si", 0.8333, 0.5, 0.1724], ["Si", 0.0, 0.8333, 0.1724], ["Si", 0.0, 0.3333, 0.1724], ["C", 1.0, 0.5, 0.1867], ["C", 0.1667, 0.8333, 0.1867], ["C", 0.0, 0.0, 0.1867], ["C", 0.1667, 0.3333, 0.1867], ["C", 0.3333, 0.6667, 0.1867], ["C", 0.3333, 0.1667, 0.1867], ["C", 0.5, 0.5, 0.1867], ["C", 0.6667, 0.8333, 0.1867], ["C", 0.5, 1.0, 0.1867], ["C", 0.6667, 0.3333, 0.1867], ["C", 0.8333, 0.6667, 0.1867], ["C", 0.8333, 0.1667, 0.1867], ["Si", 1.0, 0.5, 0.2299], ["Si", 0.1667, 0.8333, 0.2299], ["Si", 0.0, 0.0, 0.2299], ["Si", 0.1667, 0.3333, 0.2299], ["Si", 0.3333, 0.6667, 0.2299], ["Si", 0.3333, 0.1667, 0.2299], ["Si", 0.5, 0.5, 0.2299], ["Si", 0.6667, 0.8333, 0.2299], ["Si", 0.5, 1.0, 0.2299], ["Si", 0.6667, 0.3333, 0.2299], ["Si", 0.8333, 0.6667, 0.2299], ["Si", 0.8333, 0.1667, 0.2299], ["C", 0.1667, 0.6667, 0.2443], ["C", 0.3333, 0.0, 0.2443], ["C", 0.1667, 0.1667, 0.2443], ["C", 0.3333, 0.5, 0.2443], ["C", 0.5, 0.8333, 0.2443], ["C", 0.5, 0.3333, 0.2443], ["C", 0.6667, 0.6667, 0.2443], ["C", 0.8333, 0.0, 0.2443], ["C", 0.6667, 0.1667, 0.2443], ["C", 0.8333, 0.5, 0.2443], ["C", 0.0, 0.8333, 0.2443], ["C", 0.0, 0.3333, 0.2443], ["H", 0.1667, 0.6667, 0.2687], ["H", 0.3333, 0.0, 0.2687], ["H", 0.1667, 0.1667, 0.2687], ["H", 0.3333, 0.5, 0.2687], ["H", 0.5, 0.8333, 0.2687], ["H", 0.5, 0.3333, 0.2687], ["H", 0.6667, 0.6667, 0.2687], ["H", 0.8333, 0.0, 0.2687], ["H", 0.6667, 0.1667, 0.2687], ["H", 0.8333, 0.5, 0.2687], ["H", 0.0, 0.8333, 0.2687], ["H", 0.0, 0.3333, 0.2687], ["Zr", 0.0323, 0.6974, 0.6914], ["O", 0.6561, 0.036, 0.7838], ["Zr", 0.4541, 0.4673, 0.7987], ["O", 0.6758, 0.6624, 0.9105], ["O", 0.4225, 0.0605, 0.781], ["O", 0.4624, 0.8153, 0.8994], ["Hf", 0.6312, 0.9798, 0.8754], ["O", 0.5517, 0.0845, 0.847], ["O", 0.6613, 0.3327, 0.6626], ["O", 0.2431, 0.7836, 0.7193], ["Zr", 0.502, 0.2949, 0.6926], ["Zr", 0.1752, 0.2624, 0.7463], ["O", 0.324, 0.2671, 0.7809], ["O", 0.8228, 0.1744, 0.9637], ["Hf", 0.8033, 0.8449, 0.9311], ["Hf", 0.969, 0.3418, 0.6976], ["O", 0.8709, 0.6777, 0.6642], ["O", 0.1595, 0.59, 0.844], ["O", 0.899, 0.5853, 0.8448], ["Zr", 0.839, 0.9894, 0.6913], ["O", 0.5885, 0.637, 0.7747], ["Zr", 0.0592, 0.6991, 0.8175], ["O", 0.1637, 0.6638, 0.9135], ["Hf", 0.2326, 0.6238, 0.7475], ["O", 0.3176, 0.664, 0.9614], ["O", 0.187, 0.8371, 0.6628], ["Hf", 0.8159, 0.4906, 0.7439], ["O", 0.8094, 0.4758, 0.9144], ["O", 0.3449, 0.5071, 0.8316], ["O", 0.8605, 0.6053, 0.7859], ["Zr", 0.2507, 0.0639, 0.7984], ["O", 0.8089, 0.9175, 0.7868], ["O", 0.9807, 0.3252, 0.9084], ["O", 0.6075, 0.9688, 0.724], ["O", 0.569, 0.4101, 0.8265], ["O", 0.9854, 0.172, 0.7165], ["O", 0.0481, 0.8772, 0.8025], ["O", 0.2991, 0.5003, 0.8994], ["O", 0.2985, 0.1396, 0.8413], ["O", 0.6724, 0.8339, 0.9638], ["Zr", 0.4299, 0.8685, 0.695], ["O", 0.8795, 0.3228, 0.8171], ["O", 0.3505, 0.6807, 0.6638], ["O", 0.6667, 0.8538, 0.6644], ["O", 0.1674, 0.3637, 0.6643], ["O", 0.5023, 0.0033, 0.661], ["Zr", 0.4303, 0.1508, 0.8732], ["O", 0.8309, 0.6651, 0.962], ["O", 0.6314, 0.1356, 0.9031], ["O", 0.2688, 0.4706, 0.7742], ["O", 0.9374, 0.7205, 0.7302], ["O", 0.4656, 0.1169, 0.7164], ["O", 0.4086, 0.7762, 0.7757], ["Hf", 0.9316, 0.8519, 0.7629], ["Zr", 0.4541, 0.923, 0.8098], ["O", 0.1337, 0.145, 0.9018], ["O", 0.1102, 0.0428, 0.7563], ["O", 0.7931, 0.2849, 0.7254], ["Hf", 0.6053, 0.1437, 0.7482], ["O", 0.4958, 0.3232, 0.8985], ["O", 0.3129, 0.1538, 0.9631], ["Hf", 0.1668, 0.0322, 0.9321], ["O", 0.1029, 0.5842, 0.7852], ["Hf", 0.1701, 0.4793, 0.9325], ["Zr", 0.7828, 0.2756, 0.9307], ["O", 0.5123, 0.8178, 0.8428], ["O", 0.9854, 0.9904, 0.664], ["O", 0.0288, 0.2414, 0.7814], ["O", 0.0742, 0.2616, 0.8415], ["O", 0.0036, 0.5066, 0.6644], ["Zr", 0.7581, 0.43, 0.8164], ["O", 0.9977, 0.4992, 0.9613], ["O", 0.8039, 0.9996, 0.9048], ["O", 0.4858, 0.9843, 0.9635], ["O", 0.8472, 0.1736, 0.6649], ["O", 0.6631, 0.3333, 0.9616], ["O", 0.1661, 0.3431, 0.9633], ["O", 0.9924, 0.9902, 0.9621], ["Zr", 0.3541, 0.8501, 0.9323], ["O", 0.4971, 0.4885, 0.6636], ["O", 0.9906, 0.8388, 0.9148], ["O", 0.1709, 0.4404, 0.7204], ["Hf", 0.6139, 0.472, 0.9285], ["O", 0.7916, 0.8634, 0.7292], ["O", 0.8141, 0.0512, 0.8501], ["Zr", 0.8538, 0.1188, 0.8062], ["Hf", 0.1277, 0.427, 0.8116], ["O", 0.164, 0.8347, 0.961], ["O", 0.3491, 0.3431, 0.7162], ["Zr", 0.6174, 0.8238, 0.7577], ["O", 0.5024, 0.4895, 0.9629], ["O", 0.3123, 0.9953, 0.9069], ["O", 0.6503, 0.4542, 0.7209], ["O", 0.3415, 0.1785, 0.6624], ["O", 0.6853, 0.3282, 0.7744], ["O", 0.2637, 0.875, 0.826], ["Hf", 0.9904, 0.1756, 0.8809], ["Zr", 0.3511, 0.5057, 0.6904], ["O", 0.0079, 0.5328, 0.7223], ["Zr", 0.3412, 0.6365, 0.8651], ["Zr", 0.9814, 0.6566, 0.9294], ["O", 0.4313, 0.682, 0.721]]}, "structure_after_r2scan": {"lattice_angstrom": [[9.228, 5.328, 0.0], [-9.228, 5.328, 0.0], [0.0, 0.0, 43.811]], "sites_fractional": [["Si", 0.0018, 0.5014, 0.6254], ["Si", 0.173, 0.8377, 0.625], ["Si", 0.0001, 0.999, 0.6261], ["Si", 0.1682, 0.3375, 0.6264], ["Si", 0.3378, 0.6698, 0.6252], ["Si", 0.3358, 0.1689, 0.6256], ["Si", 0.5045, 0.4986, 0.6252], ["Si", 0.6667, 0.8371, 0.6266], ["Si", 0.502, 0.0028, 0.624], ["Si", 0.6682, 0.3337, 0.6252], ["Si", 0.8416, 0.669, 0.627], ["Si", 0.836, 0.1684, 0.6262], ["C", 0.1695, 0.6675, 0.6115], ["C", 0.3359, 0.0032, 0.6105], ["C", 0.1667, 0.1687, 0.6126], ["C", 0.337, 0.5017, 0.6117], ["C", 0.5018, 0.8348, 0.6107], ["C", 0.5024, 0.3341, 0.6103], ["C", 0.6715, 0.6699, 0.6135], ["C", 0.8343, 0.0013, 0.6117], ["C", 0.6707, 0.1682, 0.6112], ["C", 0.8357, 0.5012, 0.6114], ["C", 0.0042, 0.8358, 0.6114], ["C", 0.0014, 0.3349, 0.6117], ["Si", 0.1671, 0.6666, 0.5682], ["Si", 0.3335, 0.0006, 0.5679], ["Si", 0.1664, 0.167, 0.5687], ["Si", 0.3338, 0.5, 0.5683], ["Si", 0.5003, 0.8333, 0.5679], ["Si", 0.5003, 0.3333, 0.5679], ["Si", 0.6679, 0.6674, 0.569], ["Si", 0.8332, 0.0002, 0.5684], ["Si", 0.6677, 0.1669, 0.5681], ["Si", 0.8336, 0.5003, 0.5683], ["Si", 0.0006, 0.8338, 0.5683], ["Si", 0.9999, 0.3333, 0.5683], ["C", 0.1667, 0.5, 0.5538], ["C", 0.3333, 0.8333, 0.5538], ["C", 0.1667, 1.0, 0.5538], ["C", 0.3333, 0.3333, 0.5538], ["C", 0.5, 0.6667, 0.5538], ["C", 0.5, 0.1667, 0.5538], ["C", 0.6667, 0.5, 0.5538], ["C", 0.8333, 0.8333, 0.5538], ["C", 0.6667, 1.0, 0.5538], ["C", 0.8333, 0.3333, 0.5538], ["C", 0.0, 0.6667, 0.5538], ["C", 0.0, 0.1667, 0.5538], ["Si", 0.1667, 0.5, 0.5106], ["Si", 0.3333, 0.8333, 0.5106], ["Si", 0.1667, 1.0, 0.5106], ["Si", 0.3333, 0.3333, 0.5106], ["Si", 0.5, 0.6667, 0.5106], ["Si", 0.5, 0.1667, 0.5106], ["Si", 0.6667, 0.5, 0.5106], ["Si", 0.8333, 0.8333, 0.5106], ["Si", 0.6667, 1.0, 0.5106], ["Si", 0.8333, 0.3333, 0.5106], ["Si", 0.0, 0.6667, 0.5106], ["Si", 0.0, 0.1667, 0.5106], ["C", 0.1667, 0.6667, 0.4962], ["C", 0.3333, 0.0, 0.4962], ["C", 0.1667, 0.1667, 0.4962], ["C", 0.3333, 0.5, 0.4962], ["C", 0.5, 0.8333, 0.4962], ["C", 0.5, 0.3333, 0.4962], ["C", 0.6667, 0.6667, 0.4962], ["C", 0.8333, 0.0, 0.4962], ["C", 0.6667, 0.1667, 0.4962], ["C", 0.8333, 0.5, 0.4962], ["C", 0.0, 0.8333, 0.4962], ["C", 0.0, 0.3333, 0.4962], ["Si", 0.1667, 0.6667, 0.4531], ["Si", 0.3333, 0.0, 0.4531], ["Si", 0.1667, 0.1667, 0.4531], ["Si", 0.3333, 0.5, 0.4531], ["Si", 0.5, 0.8333, 0.4531], ["Si", 0.5, 0.3333, 0.4531], ["Si", 0.6667, 0.6667, 0.4531], ["Si", 0.8333, 0.0, 0.4531], ["Si", 0.6667, 0.1667, 0.4531], ["Si", 0.8333, 0.5, 0.4531], ["Si", 0.0, 0.8333, 0.4531], ["Si", 0.0, 0.3333, 0.4531], ["C", 1.0, 0.5, 0.4389], ["C", 0.1667, 0.8333, 0.4389], ["C", 0.0, 0.0, 0.4389], ["C", 0.1667, 0.3333, 0.4389], ["C", 0.3333, 0.6667, 0.4389], ["C", 0.3333, 0.1667, 0.4389], ["C", 0.5, 0.5, 0.4389], ["C", 0.6667, 0.8333, 0.4389], ["C", 0.5, 1.0, 0.4389], ["C", 0.6667, 0.3333, 0.4389], ["C", 0.8333, 0.6667, 0.4389], ["C", 0.8333, 0.1667, 0.4389], ["Si", 1.0, 0.5, 0.3956], ["Si", 0.1667, 0.8333, 0.3956], ["Si", 0.0, 0.0, 0.3956], ["Si", 0.1667, 0.3333, 0.3956], ["Si", 0.3333, 0.6667, 0.3956], ["Si", 0.3333, 0.1667, 0.3956], ["Si", 0.5, 0.5, 0.3956], ["Si", 0.6667, 0.8333, 0.3956], ["Si", 0.5, 1.0, 0.3956], ["Si", 0.6667, 0.3333, 0.3956], ["Si", 0.8333, 0.6667, 0.3956], ["Si", 0.8333, 0.1667, 0.3956], ["C", 0.1667, 0.6667, 0.3812], ["C", 0.3333, 0.0, 0.3812], ["C", 0.1667, 0.1667, 0.3812], ["C", 0.3333, 0.5, 0.3812], ["C", 0.5, 0.8333, 0.3812], ["C", 0.5, 0.3333, 0.3812], ["C", 0.6667, 0.6667, 0.3812], ["C", 0.8333, 0.0, 0.3812], ["C", 0.6667, 0.1667, 0.3812], ["C", 0.8333, 0.5, 0.3812], ["C", 0.0, 0.8333, 0.3812], ["C", 0.0, 0.3333, 0.3812], ["H", 0.1667, 0.6667, 0.3568], ["H", 0.3333, 0.0, 0.3568], ["H", 0.1667, 0.1667, 0.3568], ["H", 0.3333, 0.5, 0.3568], ["H", 0.5, 0.8333, 0.3568], ["H", 0.5, 0.3333, 0.3568], ["H", 0.6667, 0.6667, 0.3568], ["H", 0.8333, 0.0, 0.3568], ["H", 0.6667, 0.1667, 0.3568], ["H", 0.8333, 0.5, 0.3568], ["H", 0.0, 0.8333, 0.3568], ["H", 0.0, 0.3333, 0.3568], ["Si", 0.9964, 0.4964, 0.9998], ["Si", 0.1645, 0.8325, 0.9997], ["Si", 0.9961, 0.9983, 0.9999], ["Si", 0.1642, 0.3316, 0.0002], ["Si", 0.3305, 0.6639, 0.9996], ["Si", 0.3288, 0.164, 0.9998], ["Si", 0.4974, 0.4967, 0.9996], ["Si", 0.664, 0.831, 0.0004], ["Si", 0.4965, 0.9966, 0.0004], ["Si", 0.6613, 0.3297, 0.9996], ["Si", 0.8293, 0.6642, 0.0], ["Si", 0.8296, 0.1651, 0.0005], ["C", 0.1635, 0.6649, 0.0135], ["C", 0.3302, 0.9978, 0.0142], ["C", 0.1629, 0.1646, 0.0141], ["C", 0.3318, 0.4989, 0.0139], ["C", 0.4968, 0.8301, 0.0141], ["C", 0.4964, 0.33, 0.0141], ["C", 0.6641, 0.6641, 0.0143], ["C", 0.831, 0.999, 0.0142], ["C", 0.6626, 0.1645, 0.0142], ["C", 0.8302, 0.4974, 0.0136], ["C", 0.9975, 0.8314, 0.0137], ["C", 0.9975, 0.332, 0.0144], ["Si", 0.1661, 0.6663, 0.0572], ["Si", 0.3327, 0.9995, 0.0573], ["Si", 0.1658, 0.1662, 0.0573], ["Si", 0.3334, 0.5001, 0.0572], ["Si", 0.4993, 0.8324, 0.0573], ["Si", 0.4993, 0.3325, 0.0572], ["Si", 0.6662, 0.666, 0.0573], ["Si", 0.8332, 0.0, 0.0574], ["Si", 0.6656, 0.1663, 0.0574], ["Si", 0.8327, 0.4994, 0.0572], ["Si", 0.9997, 0.833, 0.0572], ["Si", 0.9996, 0.3332, 0.0574], ["C", 0.1667, 0.5, 0.0717], ["C", 0.3333, 0.8333, 0.0717], ["C", 0.1667, 1.0, 0.0717], ["C", 0.3333, 0.3333, 0.0717], ["C", 0.5, 0.6667, 0.0717], ["C", 0.5, 0.1667, 0.0717], ["C", 0.6667, 0.5, 0.0717], ["C", 0.8333, 0.8333, 0.0717], ["C", 0.6667, 1.0, 0.0717], ["C", 0.8333, 0.3333, 0.0717], ["C", 0.0, 0.6667, 0.0717], ["C", 0.0, 0.1667, 0.0717], ["Si", 0.1667, 0.5, 0.1149], ["Si", 0.3333, 0.8333, 0.1149], ["Si", 0.1667, 1.0, 0.1149], ["Si", 0.3333, 0.3333, 0.1149], ["Si", 0.5, 0.6667, 0.1149], ["Si", 0.5, 0.1667, 0.1149], ["Si", 0.6667, 0.5, 0.1149], ["Si", 0.8333, 0.8333, 0.1149], ["Si", 0.6667, 1.0, 0.1149], ["Si", 0.8333, 0.3333, 0.1149], ["Si", 0.0, 0.6667, 0.1149], ["Si", 0.0, 0.1667, 0.1149], ["C", 0.1667, 0.6667, 0.1293], ["C", 0.3333, 0.0, 0.1293], ["C", 0.1667, 0.1667, 0.1293], ["C", 0.3333, 0.5, 0.1293], ["C", 0.5, 0.8333, 0.1293], ["C", 0.5, 0.3333, 0.1293], ["C", 0.6667, 0.6667, 0.1293], ["C", 0.8333, 0.0, 0.1293], ["C", 0.6667, 0.1667, 0.1293], ["C", 0.8333, 0.5, 0.1293], ["C", 0.0, 0.8333, 0.1293], ["C", 0.0, 0.3333, 0.1293], ["Si", 0.1667, 0.6667, 0.1724], ["Si", 0.3333, 0.0, 0.1724], ["Si", 0.1667, 0.1667, 0.1724], ["Si", 0.3333, 0.5, 0.1724], ["Si", 0.5, 0.8333, 0.1724], ["Si", 0.5, 0.3333, 0.1724], ["Si", 0.6667, 0.6667, 0.1724], ["Si", 0.8333, 0.0, 0.1724], ["Si", 0.6667, 0.1667, 0.1724], ["Si", 0.8333, 0.5, 0.1724], ["Si", 0.0, 0.8333, 0.1724], ["Si", 0.0, 0.3333, 0.1724], ["C", 1.0, 0.5, 0.1867], ["C", 0.1667, 0.8333, 0.1867], ["C", 0.0, 0.0, 0.1867], ["C", 0.1667, 0.3333, 0.1867], ["C", 0.3333, 0.6667, 0.1867], ["C", 0.3333, 0.1667, 0.1867], ["C", 0.5, 0.5, 0.1867], ["C", 0.6667, 0.8333, 0.1867], ["C", 0.5, 1.0, 0.1867], ["C", 0.6667, 0.3333, 0.1867], ["C", 0.8333, 0.6667, 0.1867], ["C", 0.8333, 0.1667, 0.1867], ["Si", 1.0, 0.5, 0.2299], ["Si", 0.1667, 0.8333, 0.2299], ["Si", 0.0, 0.0, 0.2299], ["Si", 0.1667, 0.3333, 0.2299], ["Si", 0.3333, 0.6667, 0.2299], ["Si", 0.3333, 0.1667, 0.2299], ["Si", 0.5, 0.5, 0.2299], ["Si", 0.6667, 0.8333, 0.2299], ["Si", 0.5, 1.0, 0.2299], ["Si", 0.6667, 0.3333, 0.2299], ["Si", 0.8333, 0.6667, 0.2299], ["Si", 0.8333, 0.1667, 0.2299], ["C", 0.1667, 0.6667, 0.2443], ["C", 0.3333, 0.0, 0.2443], ["C", 0.1667, 0.1667, 0.2443], ["C", 0.3333, 0.5, 0.2443], ["C", 0.5, 0.8333, 0.2443], ["C", 0.5, 0.3333, 0.2443], ["C", 0.6667, 0.6667, 0.2443], ["C", 0.8333, 0.0, 0.2443], ["C", 0.6667, 0.1667, 0.2443], ["C", 0.8333, 0.5, 0.2443], ["C", 0.0, 0.8333, 0.2443], ["C", 0.0, 0.3333, 0.2443], ["H", 0.1667, 0.6667, 0.2687], ["H", 0.3333, 0.0, 0.2687], ["H", 0.1667, 0.1667, 0.2687], ["H", 0.3333, 0.5, 0.2687], ["H", 0.5, 0.8333, 0.2687], ["H", 0.5, 0.3333, 0.2687], ["H", 0.6667, 0.6667, 0.2687], ["H", 0.8333, 0.0, 0.2687], ["H", 0.6667, 0.1667, 0.2687], ["H", 0.8333, 0.5, 0.2687], ["H", 0.0, 0.8333, 0.2687], ["H", 0.0, 0.3333, 0.2687], ["Zr", 0.0334, 0.6912, 0.6902], ["O", 0.6652, 0.0302, 0.7839], ["Zr", 0.4624, 0.4593, 0.7986], ["O", 0.6758, 0.6594, 0.9102], ["O", 0.4301, 0.0526, 0.7801], ["O", 0.4624, 0.8111, 0.8994], ["Hf", 0.6331, 0.975, 0.876], ["O", 0.5527, 0.0774, 0.8472], ["O", 0.662, 0.3284, 0.662], ["O", 0.256, 0.7767, 0.7183], ["Zr", 0.5063, 0.2882, 0.6924], ["Zr", 0.1834, 0.2581, 0.7459], ["O", 0.333, 0.2603, 0.7803], ["O", 0.8222, 0.1716, 0.9635], ["Hf", 0.8036, 0.8403, 0.9316], ["Hf", 0.9785, 0.3405, 0.6969], ["O", 0.8713, 0.6724, 0.6639], ["O", 0.1703, 0.5856, 0.8433], ["O", 0.9061, 0.5755, 0.8446], ["Zr", 0.8384, 0.9876, 0.6916], ["O", 0.5977, 0.6312, 0.775], ["Zr", 0.0642, 0.6905, 0.8169], ["O", 0.1623, 0.6607, 0.9137], ["Hf", 0.2455, 0.622, 0.7474], ["O", 0.3176, 0.6619, 0.9613], ["O", 0.1832, 0.8343, 0.6623], ["Hf", 0.8223, 0.4834, 0.7434], ["O", 0.8088, 0.4746, 0.9146], ["O", 0.3511, 0.4971, 0.8317], ["O", 0.8693, 0.5922, 0.7862], ["Zr", 0.2592, 0.0566, 0.7978], ["O", 0.8202, 0.9147, 0.786], ["O", 0.9808, 0.3227, 0.9085], ["O", 0.6208, 0.9648, 0.7235], ["O", 0.5742, 0.3997, 0.8265], ["O", 0.9923, 0.1688, 0.7159], ["O", 0.0562, 0.8693, 0.8007], ["O", 0.2975, 0.4941, 0.8997], ["O", 0.3035, 0.1319, 0.8407], ["O", 0.6708, 0.8313, 0.9635], ["Zr", 0.4429, 0.8619, 0.6942], ["O", 0.8877, 0.3172, 0.8148], ["O", 0.3525, 0.6748, 0.6635], ["O", 0.663, 0.8543, 0.6644], ["O", 0.1689, 0.3615, 0.6641], ["O", 0.499, 0.9985, 0.6609], ["Zr", 0.4337, 0.148, 0.8734], ["O", 0.8297, 0.664, 0.9618], ["O", 0.6361, 0.1354, 0.9026], ["O", 0.2796, 0.4653, 0.7739], ["O", 0.9466, 0.7158, 0.7305], ["O", 0.4768, 0.1141, 0.7165], ["O", 0.4202, 0.7726, 0.7753], ["Hf", 0.9439, 0.8526, 0.7614], ["Zr", 0.4632, 0.9186, 0.8098], ["O", 0.1341, 0.1395, 0.9012], ["O", 0.1219, 0.0385, 0.7544], ["O", 0.8013, 0.2798, 0.7255], ["Hf", 0.6148, 0.1381, 0.7481], ["O", 0.4969, 0.3204, 0.8987], ["O", 0.313, 0.1528, 0.9628], ["Hf", 0.1673, 0.0289, 0.9322], ["O", 0.1141, 0.5792, 0.7847], ["Hf", 0.1696, 0.4773, 0.9328], ["Zr", 0.7834, 0.275, 0.9311], ["O", 0.5201, 0.8126, 0.8428], ["O", 0.9807, 0.9864, 0.6636], ["O", 0.0401, 0.2348, 0.7815], ["O", 0.0734, 0.2535, 0.8414], ["O", 0.0049, 0.503, 0.6636], ["Zr", 0.764, 0.4197, 0.8163], ["O", 0.9956, 0.4953, 0.9612], ["O", 0.8061, 0.9943, 0.9047], ["O", 0.4854, 0.9828, 0.9631], ["O", 0.8499, 0.1725, 0.6647], ["O", 0.6619, 0.3313, 0.9616], ["O", 0.1647, 0.3403, 0.9631], ["O", 0.9926, 0.9884, 0.9619], ["Zr", 0.3538, 0.8462, 0.9324], ["O", 0.4995, 0.4857, 0.663], ["O", 0.9904, 0.8353, 0.9146], ["O", 0.1788, 0.4373, 0.7205], ["Hf", 0.6131, 0.4695, 0.9288], ["O", 0.7985, 0.8568, 0.7285], ["O", 0.8158, 0.0498, 0.8504], ["Zr", 0.8646, 0.1139, 0.8065], ["Hf", 0.1376, 0.4214, 0.8112], ["O", 0.1642, 0.8332, 0.9608], ["O", 0.355, 0.338, 0.7155], ["Zr", 0.6282, 0.8185, 0.7579], ["O", 0.5015, 0.4891, 0.9627], ["O", 0.3126, 0.9916, 0.9068], ["O", 0.6612, 0.4516, 0.7194], ["O", 0.3443, 0.1765, 0.6622], ["O", 0.6868, 0.322, 0.7738], ["O", 0.27, 0.869, 0.824], ["Hf", 0.9904, 0.1722, 0.8815], ["Zr", 0.3564, 0.5011, 0.6902], ["O", 0.0129, 0.5277, 0.7212], ["Zr", 0.3495, 0.629, 0.8649], ["Zr", 0.9813, 0.6543, 0.9298], ["O", 0.4427, 0.6759, 0.7208]]}, "definitions": "The barrier for holes is the channel's valence edge less the insulator's, and that for electrons is the insulator's conduction edge less the channel's. By our own rule, the glass's valence edge passes over one filled level for every 20 anions, which in oxides usually puts it 0.2 to 0.7 eV under the highest, and with nitrogen can put it further. Its conduction edge passes over up to as many empty levels that are spread over fewer than ten atoms.", "run_times": ["r²SCAN and HSE06 on the channel's crystal (8 atoms): 8 s on 16 vCPUs (Intel Xeon).", "melt, quench and vibrations of the glass with PET-MAD, 6 runs (99 atoms): 1,718 to 1,877 s each on 4 vCPUs (AMD EPYC).", "r²SCAN relaxation of the glass in the DFT code, 6 runs (99 atoms): 141 to 843 s each on 16 vCPUs (AMD EPYC, Intel Xeon).", "levels of the glass in the DFT code, once with HSE06 and twice with dielectric-dependent PBE0, 6 runs (99 atoms): 269 to 452 s each on 16 vCPUs (AMD EPYC).", "melt and quench of the insulator on the channel with PET-MAD, 10 runs (270 atoms): 1,110 to 1,715 s each on 16 vCPUs (AMD EPYC).", "r²SCAN relaxation of the stack in the DFT code, 10 runs (366 atoms): 184 to 446 s each on 16 vCPUs (AMD EPYC)."]}